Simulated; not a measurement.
{"formula": "C7H9N3S", "space_group": "P2_1/c", "property": "spin–orbit splittings at the band edges", "method": {"name": "r²SCAN with spin–orbit coupling", "program": "dft", "known_error": "In our tests on 11 semiconductors with no atom heavier than tellurium, r²SCAN's split-off energies were typically 5% under the measured ones (in Carrier and Wei, arXiv:cond-mat/0403409), while its gaps are usually too narrow, and its spin splittings have had only one test against measurement (Sakano et al., arXiv:1205.3005)."}, "notes": ["The bands, and so the gap, were made self-consistent with spin–orbit coupling, with no atom moved.", "The crystal has an inversion, which with time reversal keeps every level twofold, so no band's spins are split.", "Coordinates of k are in the reciprocal axes of the conventional cell.", "The remaining notes are on the crystal's structure and ground state.", "In a crystal of molecules, the gap in r²SCAN+rVV10 was typically 35 to 45% narrower than by G₀W₀ in our tests."], "structure": {"cell": {"a": 11.67, "b": 5.447, "c": 12.202, "beta": 89.13}, "sites": [["C", "4e", 0.0772, 0.1099, 0.1686], ["C", "4e", 0.0849, 0.2153, 0.5855], ["C", "4e", 0.1396, 0.138, 0.2638], ["C", "4e", 0.1548, 0.0108, 0.5985], ["C", "4e", 0.2102, 0.1575, 0.776], ["C", "4e", 0.2174, 0.5187, 0.1936], ["C", "4e", 0.3529, 0.2304, 0.4132], ["H", "4e", 0.0226, 0.5495, 0.6603], ["H", "4e", 0.0371, 0.2388, 0.5107], ["H", "4e", 0.1336, 0.0028, 0.3288], ["H", "4e", 0.163, 0.6262, 0.0343], ["H", "4e", 0.2725, 0.6764, 0.2048], ["H", "4e", 0.2654, 0.5432, 0.4131], ["H", "4e", 0.3284, 0.0576, 0.1419], ["H", "4e", 0.4186, 0.6242, 0.5783], ["H", "4e", 0.4576, 0.1876, 0.545], ["N", "4e", 0.2713, 0.1211, 0.8737], ["N", "4e", 0.3539, 0.5024, 0.5662], ["N", "4e", 0.3991, 0.1993, 0.0082], ["S", "4e", 0.4023, 0.5238, 0.8477]], "relaxed_in": "r²SCAN+rVV10", "starting_structure": "a measured one from the Crystallography Open Database"}, "values": {"r²SCAN_gap_without_the_coupling_eV": 3.48, "r²SCAN_gap_with_the_coupling_eV": 3.48, "valence_top_at": "near k = (0, 0.33, 0)", "conduction_bottom_at": "near k = (0.25, 0, 0.33)", "valence_spin_splitting_meV": 0, "valence_spin_splitting_coefficient_α_eV_Å": 0, "conduction_spin_splitting_meV": 0, "conduction_spin_splitting_coefficient_α_eV_Å": 0}, "ground_state": {"method": "r²SCAN+rVV10", "program": "dft", "energy_above_hull_meV_per_atom": 206, "magnetic_order": "none"}, "notes_on_the_results": {"notes": ["Without the coupling, neither edge is a threefold level that lies clear of the other bands, so no split-off energy is given."]}, "run_times": {"this_property": ["r²SCAN single point, 2 runs (80 atoms): 10 s (12 k-points) and 38 s (60 k-points) on 16 vCPUs (Intel Xeon).", "r²SCAN single point with band energies, 4 runs (80 atoms, 12 k-points): from 22 s (bands at 10 k-points) to 65 s (bands at 47 k-points) on 16 vCPUs (Intel Xeon), summing to 2.9 min.", "r²SCAN+SOC single point with band energies (80 atoms, 12 k-points, with a search for the band edges over many further k-points): 62 s on 16 vCPUs (Intel Xeon).", "Together these used 76 vCPU-minutes."]}}